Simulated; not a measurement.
{"series": "Loss of Cl from GeCl2Z2 as a radical, in the gas", "what_changes": "the ligand Z, which stays", "about": "These values are gathered from the members' own records, and the series may have further members that aren't given here. A pair of members is compared in the methods that have both. The methods disagree on it if two put it in opposite orders, each by more than any stated margin, and it's otherwise too close to tell if one is within that margin. Signs are counted likewise. A percentage is null where the mean size is within the margin. Agreement between methods doesn't show that they're right.", "quantities": [{"quantity": "the reaction's enthalpy at 298 K, in kJ/mol", "methods_and_checks": ["Single points, in Gaussian bases, on PBE0-D3(BJ) structures, with shared vibrational and spin–orbit terms. CCSD(T) is in a triple-zeta basis, with MP2's correction to quadruple zeta. A member may never have been made. The check that follows covers only the members that are marked as within it. On 36 measured main-group bond enthalpies (nearly all to H, halogens or alkyls, and none of them to Ga or In), ωB97M-V is off by a mean of 10 kJ/mol (3.1%), and passes the marks that were set beforehand."], "members": [{"member": "GeH2Cl2 (Z = H)", "note": "It's within the check.", "ωB97M-V": 396.5, "PBE0-D3(BJ)": 394.1, "r²SCAN-D4": 392.2, "ωB97M(2)": 400.9, "CCSD(T)": 395.6}, {"member": "GeMe2Cl2 (Z = Me)", "note": "It's within the check.", "ωB97M-V": 416.3, "PBE0-D3(BJ)": 412.3, "r²SCAN-D4": 410.8, "ωB97M(2)": 420.3, "CCSD(T)": 415.1}, {"member": "GeF2Cl2 (Z = F)", "note": "It's within the check.", "ωB97M-V": 380.9, "PBE0-D3(BJ)": 377.9, "r²SCAN-D4": 376.6, "ωB97M(2)": 387.3, "CCSD(T)": 388.4}, {"member": "GeCl2(NH2)2 (Z = NH2, amido)", "note": "It's within the check.", "ωB97M-V": 400.2, "PBE0-D3(BJ)": 395.2, "r²SCAN-D4": 391.3, "ωB97M(2)": 405.1, "CCSD(T)": 401.8}, {"member": "GeCl2(NMe2)2 (Z = NMe2, dimethylamido)", "note": "It's within the check.", "ωB97M-V": 396.8, "PBE0-D3(BJ)": 387.8, "r²SCAN-D4": 378.8, "ωB97M(2)": 400.8, "CCSD(T)": 398.1}, {"member": "GeCl2(OH)2 (Z = OH, hydroxo)", "note": "It's within the check.", "ωB97M-V": 386.3, "PBE0-D3(BJ)": 382.4, "r²SCAN-D4": 378.7, "ωB97M(2)": 391.9, "CCSD(T)": 391.1}, {"member": "GeCl2(OiPr)2 (Z = OiPr, isopropoxo)", "note": "It's within the check.", "ωB97M-V": 391.3, "PBE0-D3(BJ)": 385.0, "r²SCAN-D4": 380.1, "ωB97M(2)": 395.9, "CCSD(T)": 394.9}], "agreement": {"margin": 4.0, "all methods": {"on_each_member's_sign": {"agree": 7, "disagree": 0}, "on_each_pair's_order": {"agree": 11, "disagree": 0, "too_close_to_tell": 10}}, "PBE0-D3(BJ) against ωB97M-V": {"on_each_member's_sign": {"agree": 7, "disagree": 0}, "on_each_pair's_order": {"agree": 16, "disagree": 0, "too_close_to_tell": 5}, "mean_difference": -4.8, "mean_absolute_difference_as_percent_of_the_mean_size": 1.2, "mean_absolute_difference_in_changes_between_members_as_percent_of_their_mean_size": 19.7}, "r²SCAN-D4 against ωB97M-V": {"on_each_member's_sign": {"agree": 7, "disagree": 0}, "on_each_pair's_order": {"agree": 12, "disagree": 0, "too_close_to_tell": 9}, "mean_difference": -8.54, "mean_absolute_difference_as_percent_of_the_mean_size": 2.2, "mean_absolute_difference_in_changes_between_members_as_percent_of_their_mean_size": 41.8}, "ωB97M(2) against ωB97M-V": {"on_each_member's_sign": {"agree": 7, "disagree": 0}, "on_each_pair's_order": {"agree": 17, "disagree": 0, "too_close_to_tell": 4}, "mean_difference": 4.84, "mean_absolute_difference_as_percent_of_the_mean_size": 1.2, "mean_absolute_difference_in_changes_between_members_as_percent_of_their_mean_size": 7.8}, "CCSD(T) against ωB97M-V": {"on_each_member's_sign": {"agree": 7, "disagree": 0}, "on_each_pair's_order": {"agree": 14, "disagree": 0, "too_close_to_tell": 7}, "mean_difference": 2.39, "mean_absolute_difference_as_percent_of_the_mean_size": 0.8, "mean_absolute_difference_in_changes_between_members_as_percent_of_their_mean_size": 28.5}}}, {"quantity": "the length of the bond that breaks, in Å", "methods_and_checks": ["Relaxed in PBE0-D3(BJ), in the DFT code. On 33 measured gas-phase bond lengths, PBE0-D3(BJ) is off by a mean of 0.009 Å (0.5%), and passes the marks that were set beforehand."], "members": [{"member": "GeH2Cl2 (Z = H)", "PBE0-D3(BJ)": 2.137}, {"member": "GeMe2Cl2 (Z = Me)", "PBE0-D3(BJ)": 2.157}, {"member": "GeF2Cl2 (Z = F)", "PBE0-D3(BJ)": 2.093}, {"member": "GeCl2(NH2)2 (Z = NH2, amido)", "PBE0-D3(BJ)": 2.148}, {"member": "GeCl2(NMe2)2 (Z = NMe2, dimethylamido)", "PBE0-D3(BJ)": 2.156}, {"member": "GeCl2(OH)2 (Z = OH, hydroxo)", "PBE0-D3(BJ)": 2.129}, {"member": "GeCl2(OiPr)2 (Z = OiPr, isopropoxo)", "PBE0-D3(BJ)": 2.14}]}]}